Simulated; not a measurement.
{"formula": "KNa2NiO2", "space_group": "I4/mmm", "property": "magnetocrystalline anisotropy and orbital moments", "method": {"name": "r²SCAN with spin–orbit coupling, by second variation with a local stand-in for r²SCAN's exchange–correlation kernel in the spins' response", "program": "dft", "known_error": "Our tests hardly cover such a crystal, and so don't give its error."}, "notes": ["These values belong to the calculated collinear order, which may well not be the real one, and another order would have others.", "In the calculated order, spins are opposed in half of the Ni–Ni pairs at 4.62 Å and in half at 5.59 Å. The real crystal's pattern can be another.", "Orbital moments are means over a site's atoms, within atomic spheres, in second variation, and positive where parallel to the atom's spin.", "The finest k-mesh has 800 points, with 113 empty bands and a smearing of 0.05 eV.", "The anisotropy is for 0 K, and includes the dipolar energy. We haven't tested the orbital moments against measurements.", "The remaining notes are on the crystal's structure and ground state.", "r²SCAN can choose the wrong magnetic order, or give one to a crystal that really has none."], "caution": "Some of these results are doubtful; see the notes after them.", "structure": {"cell": {"a": 4.621, "c": 9.083}, "sites": [["K", "2a", 0, 0, 0], ["Na", "4d", 0, 0.5, 0.25], ["Ni", "2b", 0, 0, 0.5], ["O", "4e", 0, 0, 0.3069]], "relaxed_in": "r²SCAN", "starting_structure": "a calculated one from the Materials Cloud three-dimensional crystals database, as copied in the data set Massive Atomic Diversity"}, "values": {"anisotropy_constant_MJ_per_m3": 0.24, "anisotropy_energy_meV_per_magnetic_atom": 0.14, "easy_axis": "b", "hard_axis": "c", "direction_is_clear_of_the_known_error": null, "orbital_moments_μB": {"spins along b": {"Ni": 0.04}, "spins along a": {"Ni": 0.051}}}, "ground_state": {"method": "r²SCAN", "program": "dft", "energy_above_hull_meV_per_atom": 18, "magnetic_order": "antiferromagnetic", "kind_of_order_is_decided_in_this_method": false}, "notes_on_the_results": {"notes": ["These values may be far off, even in sign, since it is an insulator whose Ni has 4 of one spin's d orbitals, and 3 of the other's, over 80% full.", "Spin–orbit coupling is added to the collinear state by second variation. In r²SCAN the spin moments within atomic spheres are Ni ±0.80, O ±0.10 μB. Without spin–orbit coupling, and on a rough k-mesh, the gap is about 0.8 eV.", "The easiest direction comes out as b. Spins along a cost 0.145 meV per magnetic atom more, and along c, the hardest, 0.570. The barrier between the first two is K = 0.239 MJ/m³. In our tests on insulators semilocal functionals have missed by as much as this K, so which direction is easiest is in some doubt. The order has less symmetry than the crystal, and this is for the domain whose spins are reversed by the shortest step along b and kept by that along a.", "In meV per magnetic atom, the energy along a less that along b is made of +0.148 from spin–orbit coupling in second variation and −0.003 from the dipolar fields of every atom's moment, an anion's too (without a sample's shape). Half the change in each element's spin–orbit energy is K +0.000, Na +0.000, Ni +0.145, O +0.006. That splits what two elements cause together equally between them, and would add up to the first part if second order were exact.", "The DFT code's own check of how the spins respond is poor here, so second variation may be far off a self-consistent result.", "The remaining notes are on the crystal's structure and ground state.", "The magnetic order is undecided, since the lowest states are too close to rank with confidence.", "The gap depends on the order: in r²SCAN and on the same k-points, another state, with a net moment of 1.0 μB per formula unit, has a gap that is 0.10 eV narrower.", "In its magnetic order, a distortion shifts atoms by up to 0.03 Å, which is averaged out in the structure that is given.", "Without a U, the gap in r²SCAN of a compound with moments on an open d shell can be several times too narrow."]}, "run_times": {"this_property": ["r²SCAN single point with force-theorem magnetic anisotropy, 2 runs (12 atoms, 100 k-points, spin-polarised): 24 s and 77 s (800-point k-mesh for the non-self-consistent bands) on 16 vCPUs (AMD EPYC).", "pymatgen, Ewald sums of magnetic dipoles: 1 s on 4 vCPUs (AMD EPYC).", "Together these used 27 vCPU-minutes."]}}